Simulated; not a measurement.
{"fragment": "SiH(CH3)2", "formula": "SiC2H7", "face": "Ir(111)", "about": "Part of a network of reactions for the thermal atomic layer deposition of Ir on itself. The slab was cut from the crystal at rev-vdW-DF2's lattice (a = 3.859 Å), and is 11.1 Å thick, with its lowest 67% of atoms held. In rev-vdW-DF2's tests of this slab with Cl, CO and an adatom, a finer k-mesh than the energies' moved an energy of adsorption by up to 0.02 eV (1.0%), a wider cell (where the site was the same) by 0.05 eV (2.3%), and more held layers by 0.06 eV (2.9%), where the percentages are of those energies' mean size.", "method": "Plane-wave PAW DFT. rev-vdW-DF2 made the structures and vibrations, from starts that learned potentials proposed, and r²SCAN+rVV10, optB88-vdW and RPBE are single points on those structures. optB88-vdW is close kin to rev-vdW-DF2, so their agreement shows little, and RPBE has no dispersion, so it binds large fragments too weakly. A star marks what is adsorbed. Each fragment is alone in its cell on a clean face, where a film that grows is crowded and rough. Energies are electronic, with no zero-point energy unless they say so. The slab is Ir96, with its lowest 64 atoms held, in a cell of 1.03 nm² by 32.5 Å, with a dipole correction. Its k-mesh is 2×2 shifted for structures and 3×3 shifted for energies, which are extrapolated from a Gaussian smearing of 0.2 eV. Each energy had a search for lower electronic states. rev-vdW-DF2's also tested for a magnet, and the other methods have spin only where it found one. Free molecules and solids were relaxed in rev-vdW-DF2 too, in cells and meshes of their own, and each method has one cutoff for them and the slab. Atoms count as bonded within 1.22 times the sum of their covalent radii plus 0.1 Å, and hollows of different stacking aren't told apart. Wavenumbers are with the slab held still, so by the reduced mass the stretch of a bond to one of its atoms is too low, by up to about half where that atom is much the lighter.", "search": "The learned potential PET-MAD relaxed 112 starts, which were made by docking it at random sites. It then tried 64 changes to the lowest. Another learned potential relaxed 144 more starts. DFT relaxed 3 of the proposed structures.", "known_errors": ["Against 9 binding energies of H, O and small molecules on Ru, Rh and Ir, derived from measurements, the mean absolute error was 0.33 eV (29% of the mean size) in rev-vdW-DF2, 0.49 (43%) in r²SCAN+rVV10, 0.33 (29%) in optB88-vdW and 0.29 (25%) in RPBE. In rev-vdW-DF2, all of them were too strong. RPBE's error is mostly that of NH₃ and two alkanes, which it binds too weakly or not at all. In rev-vdW-DF2, 7 differences between them of over 0.2 eV (0.61 on average) were 25% off, and 100% had the right sign. So rev-vdW-DF2 missed our pass mark (0.2 eV and 25%, with differences under 50% off and 85% right in sign). Trends between faces are barely tested. No measured case had a halogen, a precursor or a large ligand, or was on Mo or a compound.", "A random 75 early fragments were searched again, about three times as hard and from another seed. In rev-vdW-DF2 that found a state over 0.1 eV lower (3% of a mean formation energy) in 6 of them, by at most 0.8 eV. The larger ones among them had had about 50 to 65 starts on PET-MAD, where later ones have 112."], "first_starts_that_became_something_else_on_PET-MAD": {"Si(CH3)2* + H*": 107}, "formation_energy_eV": {"reaction": "2 CH4(g) + SiH4(g) → SiH(CH3)2* + 2.5 H2(g)", "rev-vdW-DF2": -0.85, "r²SCAN+rVV10": -1.03, "optB88-vdW": -0.89, "RPBE": 0.16, "range": "1.19 eV, 162% of their mean size (0.18 eV without RPBE)", "signs": "differ, but only by RPBE's"}, "in_rev-vdW-DF2": {"bonded": "Si to 1 Ir", "bonds_to_the_slab_Å": {"Si5–Ir(s)": [2.42]}, "own_bonds_Å": {"C1–Si5": 1.89, "Si5–H6": 1.51, "Si5–C7": 1.89}, "bader_charge_e": 0.47, "bader_charges_e": {"C1": -0.7, "Si5": 2.46, "C7": -0.7}, "work_function_eV": {"clean": 5.75, "with_it": 5.36}, "d_band_centre_of_the_bonded_atoms_when_clean_eV": -2.13, "largest_move_of_a_slab_atom_Å": 0.1, "wavenumbers_cm-1": "23 45 51 150 163 193 204 215 281 585 628 640 664 722 812 841 852 1217 1226 1382 1385 1391 1397 2045 2913 2920 2986 2991 2998 3001", "structure_Å": "C1 0.00 0.00 3.29; H2 0.95 -0.41 2.91; H3 0.00 1.08 3.09; H4 -0.03 -0.16 4.38; Si5 -1.50 -0.83 2.51; H6 -1.42 -2.30 2.85; C7 -3.06 -0.15 3.32; H8 -3.00 -0.32 4.41; H9 -3.97 -0.64 2.95; H10 -3.16 0.93 3.14; Ir(s) -1.56 -0.60 0.10"}, "doubts": ["Some of these results are doubtful; see the notes after them."], "notes_on_the_results": {"doubts": ["In DFT 2 of its 3 starts didn't stay whole, and the lowest of those became Si(CH3)2* + H*, so this minimum may be a high and short-lived one, whose energy is no guide to how strongly the face binds it."]}, "run_times": ["a search for a fragment's poses with the learned potential PET-MAD (106 atoms): 649 s on 16 vCPUs (AMD EPYC).", "relaxations with a learned potential, and not DFT (106 atoms): 25 s on one shared H100.", "rev-vdW-DF2 relaxation of a slab, 4 runs (96 to 106 atoms): 58 to 1,409 s each on 16 vCPUs (AMD EPYC, Intel Xeon).", "rev-vdW-DF2 single point on a slab, with a search for lower electronic states, 3 runs (96 to 106 atoms): 35 to 544 s each on 16 vCPUs (AMD EPYC).", "r²SCAN+rVV10 single point on a slab, with a search for lower electronic states, 2 runs (96 to 106 atoms): 256 to 361 s each on 16 vCPUs (AMD EPYC).", "optB88-vdW single point on a slab, with a search for lower electronic states, 2 runs (96 to 106 atoms): 82 to 111 s each on 16 vCPUs (AMD EPYC).", "RPBE single point on a slab, with a search for lower electronic states, 2 runs (96 to 106 atoms): 69 to 154 s each on 16 vCPUs (AMD EPYC, Intel Xeon).", "rev-vdW-DF2 force constants of an adsorbate by finite differences in the DFT code, 2 runs (106 atoms): 890 to 2,810 s each on 16 vCPUs (AMD EPYC, Intel Xeon)."]}